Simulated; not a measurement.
{"formula": "C12H14N6Ni", "space_group": "P-1", "property": "band gap", "method": {"name": "HSE06, without phonons or spin–orbit coupling, but for the values that name the coupling", "program": "dft", "known_error": "In our tests on crystals of molecules or rare-gas atoms, HSE06's gap was 2 to 4.6 eV narrower than our G₀W₀'s and 3.8 narrower than one measured band gap, though 0.3 above one edge of absorption."}, "notes": ["Coordinates of k are in the reciprocal axes of the conventional cell."], "values": {"band_gap_eV": 4.49, "gap_type": "direct", "valence_top_at": "zone-boundary point k = (0.5, 0, −0.5)", "conduction_bottom_at": "zone-boundary point k = (0.5, 0, −0.5)", "least_direct_gap_eV": 4.49, "band_gap_with_spin_orbit_eV": 4.48}, "structure": {"cell": {"a": 6.146, "b": 7.123, "c": 7.822, "alpha": 72.66, "beta": 89.58, "gamma": 79.39}, "sites": [["Ni", "1a", 0, 0, 0], ["C", "2i", 0.0644, 0.3805, 0.1758], ["C", "2i", 0.1366, 0.4848, 0.8612], ["C", "2i", 0.1328, 0.2539, 0.3646], ["C", "2i", 0.1919, 0.83, 0.1841], ["C", "2i", 0.201, 0.3654, 0.0352], ["C", "2i", 0.2067, 0.9673, 0.8372], ["N", "2i", 0.308, 0.72, 0.3031], ["N", "2i", 0.3351, 0.9446, 0.7316], ["N", "2i", 0.3493, 0.2893, 0.4216], ["H", "2i", 0.01, 0.2867, 0.4581], ["H", "2i", 0.1555, 0.0943, 0.3785], ["H", "2i", 0.2445, 0.4713, 0.7532], ["H", "2i", 0.3581, 0.2607, 0.0608], ["H", "2i", 0.3493, 0.4411, 0.3916], ["H", "2i", 0.3835, 0.2197, 0.5562], ["H", "2i", 0.4769, 0.2224, 0.3581]], "relaxed_in": "r²SCAN+rVV10", "starting_structure": "a measured one from the Crystallography Open Database"}, "ground_state": {"method": "r²SCAN+rVV10", "program": "dft", "energy_above_hull_meV_per_atom": 193, "band_gap_eV": 3.09, "magnetic_order": "none"}, "notes_on_the_results": {"notes": ["The gap with spin–orbit coupling is HSE06's, less the 0.01 eV that the coupling takes from the gap in r²SCAN on this structure.", "The remaining notes are on the crystal's structure and ground state.", "Its volume ends 5% smaller than in the measured structure from which it began. The calculation leaves out thermal and zero-point expansion."]}, "run_times": {"this_property": ["HSE06 single point with band energies (33 atoms, 18 k-points, bands at 6 k-points): 16 s on 16 vCPUs (AMD EPYC).", "r²SCAN single point, 2 runs (33 atoms): 6 s (36 k-points) and 12 s (120 k-points) on 16 vCPUs (AMD EPYC).", "r²SCAN single point with band energies, 3 runs (33 atoms, 36 k-points): from 8 s (bands at 117 k-points) to 9 s (bands at 38 k-points) on 16 vCPUs (AMD EPYC), summing to 25 s.", "r²SCAN+SOC single point with band energies (33 atoms, 36 k-points, with a search for the band edges over many further k-points): 17 s on 16 vCPUs (AMD EPYC).", "Together these used 20 vCPU-minutes.", "Of these, the runs added for a study of the band edges with spin–orbit coupling (methods run: r²SCAN, r²SCAN+SOC) used 16 vCPU-minutes.", "A calculation may also rest on runs that weren't added for it."]}}